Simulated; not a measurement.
{"material": "amorphous SiO₂/largely crystalline HfO₂ with an oxide layer of Ag", "family": "dipole layers between amorphous silica and largely crystalline hafnia", "design": {"dopant": "Ag", "codopant": null, "share": 50}, "added_cations_1e14_per_cm2": {"Ag": 7.26}, "method": "Learned potentials made this structure. NEP89 quenched the two films, and PET-MAD relaxed them, and then, with every mass set to 25 u, melted the middle of the stack at 5000 K, held it at 3200 K for 4.5 ps, cooled it to 1400 K in 9 ps and then to 100 K, and relaxed it. r²SCAN at 500 eV (PAW, Γ point, dipole correction) then relaxed it for up to 12 steps, towards 0.12 eV/Å. Atoms tagged 0 stayed where the potentials put them, and those tagged 2 moved as one body. The undoped stacks' and crystalline oxides' values were calculated beforehand in the DFT code, with the same PAW files. A threshold shift is the vacuum step of a blank, which is the same stack with a layer of HfO₂, less this stack's.", "check_against_measurements": "This method missed its check: for six elements, differences between mean shifts were 0.32 V off, where 0.25 was allowed and predicting no change gives 0.44. That supports a large change's direction, and not its size. The other quantities are unchecked. No measured shift was compared for Ag.", "limits": "There is no silicon channel, gate metal or fixed charge, and the layer was put at the interface by hand. The potentials have no explicit long-range electrostatics. PET-MAD's energies favour large dipoles more than r²SCAN's do, so it probably exaggerates differences between layers. The slab's free faces can set its gap. The melt's height is fixed by an assumed volume for each oxide, which the added thickness mostly repeats.", "note": "This is one small glass. Its step scatters from glass to glass by 0.6 to 1.2 V, depending on the layer, so only the mean of many is a prediction. A state's shares are as the DFT code divides it among the atoms, and another division would give other shares.", "zero_of_the_shifts": "The blank only adds HfO₂ to HfO₂, which should shift nothing, yet its vacuum step lies 0.26 ± 0.05 V from that of the stack with no layer, for an unknown cause. So the zero of these shifts is unsure by about that much, and those from the blank were mostly more negative than the measured ones.", "threshold_shift_of_all_cells_V": {"mean": -0.943, "standard_error": 0.082, "cells": 121, "mean_from_the_stack_with_no_layer": -0.669}, "r2SCAN": {"vacuum_step_hafnia_less_silica_eV": -0.745, "slab_gap_eV": 1.793, "highest_filled_state_shares": {"Si": 0.0, "O": 0.5, "Hf": 0.05, "Ag": 0.45}, "lowest_empty_state_shares": {"Si": 0.03, "O": 0.31, "Hf": 0.02, "Ag": 0.65}, "threshold_shift_V": -1.187, "largest_force_left_eV_per_angstrom": 0.069, "dopants": {"Ag": {"effective_coordination_number": 2.51, "oxygen_bond_angstrom": 2.205, "share_of_its_oxygens_on_Si": 0.62, "share_of_its_oxygens_on_Hf": 0.62}}, "Si_O_Si_bridges": 40, "oxygens_on_one_Si": 15, "O_O_bonds": 0}, "structure_from_the_learned_potentials": {"cell_angstrom": [10.5, 10.5, 29.0], "elements": "Si O O O O Si Si O O O Si O Si O O Si Si O Si Si O O O O O O O Si O O Si O O O O O O O Si O Si Si O O Si O Si O O O O Si O O O O Si O O O Si O O Si O O Si O O Si Si Si O Hf Hf O O O O O O O O Hf O Hf O O O O O Hf O Hf O Hf O O O O O Hf Hf O O Hf Hf O O O O O Hf Hf O O O O Hf Hf O O O O Hf Hf O O O O Hf Hf O O Hf Hf O Hf Hf O O O Hf O Ag O Ag Ag Ag Ag Ag Ag O O Ag O", "tags": "000001011011011100101010101100101100001101100101011011011110000110100100221222121111112221212121122121112212111222111122122112111222222112212211111111111111", "positions_angstrom": [[2.89, 8.423, 6.013], [7.888, 6.806, 6.362], [8.286, 2.009, 7.34], [9.665, 8.575, 5.865], [4.387, 8.602, 5.438], [8.134, 1.38, 13.56], [6.776, 9.222, 8.895], [4.128, 3.401, 10.03], [10.38, 4.577, 12.875], [8.072, 8.752, 8.031], [10.452, 0.539, 15.303], [8.545, 4.404, 11.048], [1.938, 3.24, 7.08], [7.169, 0.034, 9.727], [5.48, 9.635, 15.732], [9.076, 5.684, 10.152], [1.843, 8.073, 8.554], [3.144, 2.26, 6.601], [7.778, 7.085, 13.81], [1.388, 6.0, 6.555], [6.2, 2.15, 10.763], [4.971, 0.527, 5.848], [9.445, 0.568, 16.556], [1.742, 9.541, 5.656], [8.193, 6.906, 10.671], [8.966, 5.626, 8.55], [0.114, 5.911, 10.608], [8.786, 4.329, 12.664], [0.643, 9.047, 8.013], [0.4, 2.81, 6.776], [0.618, 0.885, 10.167], [2.182, 4.626, 6.317], [2.01, 4.256, 11.282], [8.241, 2.978, 13.297], [7.006, 9.18, 5.603], [5.868, 2.868, 6.292], [1.496, 6.551, 8.087], [10.315, 5.756, 6.258], [0.948, 5.353, 11.9], [6.146, 8.199, 9.974], [8.16, 8.385, 6.437], [6.573, 0.621, 11.124], [7.775, 0.615, 12.186], [10.125, 0.452, 6.386], [8.85, 5.644, 6.926], [1.938, 1.748, 10.48], [0.329, 9.528, 6.475], [2.128, 8.176, 10.112], [4.987, 1.571, 8.352], [9.601, 0.885, 13.972], [1.688, 6.992, 16.201], [9.874, 1.693, 7.357], [0.147, 10.338, 11.163], [5.261, 10.394, 11.701], [2.157, 7.042, 5.578], [6.931, 7.822, 12.625], [6.643, 7.148, 11.122], [1.693, 6.535, 12.676], [9.219, 7.742, 14.04], [5.635, 9.435, 7.768], [4.702, 1.822, 6.759], [6.578, 3.609, 8.654], [3.113, 8.473, 7.63], [3.024, 6.92, 17.091], [6.96, 1.121, 14.616], [1.97, 3.516, 8.665], [2.536, 3.263, 10.137], [10.328, 1.296, 8.842], [8.047, 4.34, 6.462], [5.477, 2.708, 9.455], [7.188, 3.207, 7.184], [5.518, 9.542, 6.155], [3.504, 2.081, 21.734], [0.003, 0.611, 23.127], [10.435, 7.729, 15.723], [6.999, 2.081, 21.739], [5.248, 4.568, 23.504], [5.254, 7.01, 23.555], [5.314, 9.02, 19.845], [5.255, 9.818, 23.5], [0.593, 9.538, 15.064], [8.444, 3.581, 16.914], [1.791, 3.518, 19.991], [3.43, 9.598, 19.256], [5.949, 3.361, 15.995], [10.45, 4.104, 19.412], [10.5, 4.609, 21.547], [10.498, 7.332, 21.742], [0.008, 9.86, 21.543], [7.125, 8.55, 17.809], [1.756, 9.815, 23.498], [5.678, 7.904, 16.554], [3.5, 4.61, 21.549], [0.067, 9.566, 19.269], [0.001, 2.084, 21.741], [7.277, 4.788, 16.001], [1.735, 8.578, 19.929], [3.501, 7.33, 21.745], [8.749, 4.568, 23.503], [8.785, 3.161, 19.811], [7.005, 7.328, 21.736], [3.429, 4.374, 19.308], [8.596, 7.025, 18.142], [8.686, 8.434, 19.86], [1.755, 1.757, 23.551], [3.504, 0.611, 23.126], [2.35, 1.66, 17.226], [8.747, 7.013, 23.562], [6.934, 0.828, 17.799], [6.771, 6.983, 15.097], [9.004, 0.409, 19.36], [3.507, 9.855, 21.544], [7.002, 5.862, 23.131], [8.75, 3.198, 22.029], [5.169, 3.689, 19.962], [2.92, 6.056, 18.439], [3.713, 8.349, 17.618], [0.316, 2.666, 18.003], [7.0, 0.613, 23.13], [8.751, 8.448, 22.027], [6.766, 5.993, 17.561], [1.749, 4.565, 23.503], [8.755, 9.821, 23.495], [9.089, 6.331, 16.326], [8.946, 1.914, 17.911], [1.75, 8.446, 22.027], [9.912, 5.903, 19.012], [1.521, 0.138, 18.432], [3.985, 0.71, 18.304], [5.249, 1.762, 23.557], [5.25, 3.201, 22.029], [5.254, 8.446, 22.028], [1.745, 7.007, 23.557], [7.002, 9.858, 21.546], [10.496, 5.861, 23.132], [7.19, 9.831, 19.344], [3.204, 3.346, 17.695], [1.752, 3.199, 22.027], [3.498, 5.86, 23.134], [4.22, 6.523, 16.038], [8.749, 1.761, 23.556], [7.002, 4.606, 21.548], [5.686, 1.346, 16.118], [3.771, 1.325, 15.742], [0.802, 8.606, 12.34], [5.632, 5.952, 11.26], [6.825, 5.206, 19.515], [5.772, 1.956, 19.1], [5.336, 9.641, 13.66], [3.652, 6.638, 11.002], [2.763, 10.213, 14.479], [3.551, 9.455, 10.987], [1.192, 1.516, 15.554], [10.052, 8.442, 17.594], [3.501, 7.076, 13.898], [7.956, 5.422, 13.607]]}, "structure_after_r2SCAN": {"cell_angstrom": [10.5, 10.5, 29.0], "elements": "Si O O O O Si Si O O O Si O Si O O Si Si O Si Si O O O O O O O Si O O Si O O O O O O O Si O Si Si O O Si O Si O O O O Si O O O O Si O O O Si O O Si O O Si O O Si Si Si O Hf Hf O O O O O O O O Hf O Hf O O O O O Hf O Hf O Hf O O O O O Hf Hf O O Hf Hf O O O O O Hf Hf O O O O Hf Hf O O O O Hf Hf O O O O Hf Hf O O Hf Hf O Hf Hf O O O Hf O Ag O Ag Ag Ag Ag Ag Ag O O Ag O", "tags": "000001011011011100101010101100101100001101100101011011011110000110100100221222121111112221212121122121112212111222111122122112111222222112212211111111111111", "positions_angstrom": [[2.89, 8.423, 6.013], [7.888, 6.806, 6.362], [8.286, 2.009, 7.34], [9.665, 8.575, 5.865], [4.387, 8.602, 5.438], [8.269, 1.27, 13.477], [6.776, 9.222, 8.895], [4.137, 3.392, 10.024], [10.433, 4.545, 12.857], [8.072, 8.752, 8.031], [10.58, 0.396, 15.173], [8.627, 4.324, 10.999], [1.938, 3.24, 7.08], [7.155, 0.066, 9.665], [5.619, 9.471, 15.656], [9.123, 5.647, 10.145], [1.843, 8.073, 8.554], [3.144, 2.26, 6.601], [7.821, 6.98, 13.76], [1.388, 6.0, 6.555], [6.213, 2.158, 10.768], [4.971, 0.527, 5.848], [9.546, 0.434, 16.399], [1.742, 9.541, 5.656], [8.237, 6.852, 10.691], [8.966, 5.626, 8.55], [0.158, 5.886, 10.594], [8.855, 4.243, 12.616], [0.643, 9.047, 8.013], [0.4, 2.81, 6.776], [0.64, 0.85, 10.138], [2.182, 4.626, 6.317], [2.034, 4.222, 11.272], [8.364, 2.885, 13.278], [7.006, 9.18, 5.603], [5.868, 2.868, 6.292], [1.496, 6.551, 8.087], [10.315, 5.756, 6.258], [0.991, 5.327, 11.884], [6.196, 8.19, 9.983], [8.16, 8.385, 6.437], [6.612, 0.628, 11.086], [7.875, 0.594, 12.069], [10.125, 0.452, 6.386], [8.85, 5.644, 6.926], [1.956, 1.715, 10.449], [0.329, 9.528, 6.475], [2.169, 8.17, 10.105], [4.987, 1.571, 8.352], [9.754, 0.771, 13.826], [1.792, 6.841, 16.114], [9.874, 1.693, 7.357], [0.195, 10.242, 11.074], [5.317, 10.382, 11.666], [2.157, 7.042, 5.578], [6.921, 7.716, 12.608], [6.676, 7.089, 11.086], [1.752, 6.499, 12.656], [9.26, 7.645, 13.959], [5.635, 9.435, 7.768], [4.702, 1.822, 6.759], [6.578, 3.609, 8.654], [3.113, 8.473, 7.63], [3.128, 6.759, 17.012], [7.11, 0.944, 14.523], [1.97, 3.516, 8.665], [2.55, 3.233, 10.125], [10.328, 1.296, 8.842], [8.047, 4.34, 6.462], [5.488, 2.705, 9.456], [7.188, 3.207, 7.184], [5.518, 9.542, 6.155], [3.629, 1.888, 21.619], [0.128, 0.418, 23.012], [10.528, 7.566, 15.624], [7.124, 1.888, 21.624], [5.373, 4.375, 23.389], [5.379, 6.816, 23.44], [5.428, 8.849, 19.717], [5.38, 9.625, 23.385], [0.683, 9.374, 14.937], [8.535, 3.428, 16.842], [1.918, 3.316, 19.869], [3.549, 9.47, 19.17], [6.065, 3.19, 15.856], [10.583, 3.944, 19.305], [10.625, 4.416, 21.432], [10.623, 7.139, 21.627], [0.133, 9.667, 21.428], [7.249, 8.361, 17.714], [1.881, 9.622, 23.383], [5.763, 7.76, 16.504], [3.626, 4.416, 21.433], [0.194, 9.376, 19.164], [0.126, 1.89, 21.626], [7.385, 4.62, 15.895], [1.862, 8.409, 19.816], [3.626, 7.137, 21.629], [8.874, 4.375, 23.388], [8.933, 2.986, 19.699], [7.131, 7.135, 21.621], [3.542, 4.192, 19.193], [8.712, 6.838, 18.037], [8.814, 8.245, 19.745], [1.88, 1.564, 23.435], [3.629, 0.418, 23.01], [2.484, 1.499, 17.134], [8.872, 6.82, 23.447], [7.042, 0.606, 17.668], [6.846, 6.848, 15.054], [9.127, 0.224, 19.223], [3.632, 9.662, 21.428], [7.127, 5.669, 23.016], [8.875, 3.005, 21.914], [5.265, 3.466, 19.846], [3.026, 5.899, 18.361], [3.803, 8.2, 17.513], [0.442, 2.501, 17.881], [7.125, 0.42, 23.015], [8.876, 8.255, 21.912], [6.885, 5.8, 17.474], [1.874, 4.372, 23.388], [8.88, 9.628, 23.38], [9.194, 6.155, 16.2], [9.089, 1.748, 17.802], [1.876, 8.253, 21.912], [10.072, 5.739, 18.872], [1.614, -0.033, 18.313], [4.092, 0.59, 18.24], [5.374, 1.568, 23.442], [5.375, 3.007, 21.914], [5.379, 8.253, 21.913], [1.87, 6.814, 23.441], [7.127, 9.665, 21.431], [10.622, 5.668, 23.017], [7.314, 9.65, 19.238], [3.323, 3.207, 17.558], [1.877, 3.006, 21.912], [3.623, 5.667, 23.019], [4.324, 6.338, 15.971], [8.874, 1.568, 23.441], [7.128, 4.413, 21.433], [5.806, 1.172, 16.013], [3.892, 1.096, 15.652], [0.871, 8.618, 12.378], [5.68, 5.871, 11.132], [6.949, 5.008, 19.408], [6.126, 1.983, 18.84], [5.416, 9.509, 13.58], [3.699, 6.588, 11.08], [2.874, 9.971, 14.417], [3.638, 9.395, 10.956], [1.338, 1.338, 15.438], [10.148, 8.28, 17.464], [3.543, 6.956, 13.921], [7.988, 5.323, 13.52]]}, "run_times": ["melt and quench of 2 cells with the learned potential PET-MAD, 64 runs (156 atoms): 2,082 to 5,046 s each on 4 vCPUs (AMD EPYC, Intel Xeon).", "r²SCAN relaxation, 124 runs (156 atoms): 103 to 966 s each on 16 vCPUs (AMD EPYC, Intel Xeon).", "HSE06 single point, 4 runs (156 atoms): 426 to 676 s each on 16 vCPUs (AMD EPYC, Intel Xeon)."]}